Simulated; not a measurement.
{"formula": "ZnSnP2", "space_group": "I-42d", "property": "the optical frequencies, with the atoms that move in each", "method": {"name": "lattice dynamics at Γ, starting from the crystal as relaxed in r²SCANh", "program": "our DFT code", "run_in": "r²SCANh", "as_run": ["Our DFT code calculated the vibrations at Γ by perturbation theory in r²SCANh, for the relaxed crystal. The force constants come from a coarser k-mesh than usual, and are corrected by the change that r²SCAN shows between the two."], "in_general": "The harmonic frequencies at the zone centre of the primitive cell are calculated in the ground state's own method and magnetic order, for a metal or an insulator. They leave out the longitudinal shift, anharmonicity and the rest of the zone, so they can't show that a crystal is stable. Against 15 or more crystals' measurements, r²SCAN's and HSE06's highest frequency was typically 2 or 3% off, more if soft. Our DFT code gives the force constants, or VASP the forces on displaced atoms, from which our own scripts take them. The scripts impose the crystal's symmetry and the acoustic sum rule, and find the modes."}, "notes": ["Our DFT code calculated the vibrations at Γ by perturbation theory in r²SCANh, for the relaxed crystal. The force constants come from a coarser k-mesh than usual, and are corrected by the change that r²SCAN shows between the two."], "structure": {"cell": {"a": 5.645, "c": 11.305}, "sites": [["Zn", "4a", 0, 0, 0], ["Sn", "4b", 0, 0, 0.5], ["P", "8d", 0.23, 0.25, 0.125]], "relaxed_in": "r²SCANh", "starting_structure": "a calculated one from the Materials Project"}, "values": {"lowest_optical_vibration_at_Γ_in_cm⁻¹": 88, "highest_vibration_at_Γ_without_the_longitudinal_shift_in_cm⁻¹": 363}, "notes_on_the_results": {"notes": ["Optical vibrations at Γ in cm⁻¹, each with the element that has the largest share of its kinetic energy: 88 (×2, 47% Sn), 104 (52% Zn), 107 (47% Sn), 120 (×2, 46% Zn), 177 (×2, 67% Zn), 205 (53% Zn), 306 (100% P), 311 (100% P), 313 (×2, 79% P), 318 (74% P), 330 (×2, 80% P), 343 (×2, 86% P), 344 (100% P), 360 (89% P), 363 (89% P). In a polar crystal these are the transverse frequencies.", "Each element's frequency in cm⁻¹, if one of its atoms moved in every primitive cell, all in step, with the other atoms held, as a root mean square over sites and directions: Zn 168, Sn 166 and P 310. The root mean square of all the frequencies at Γ, with the three acoustic ones as zero, is 249 cm⁻¹."]}, "run_times": {"this_calculation": ["Our DFT code, r²SCANh DFPT Γ-point phonons with their ground state (8 atoms, 32 k-points): 6.0 min on 16 vCPUs (AMD EPYC).", "Our DFT code, r²SCAN DFPT Γ-point phonons with their ground state (8 atoms, 32 k-points): 85 s on 4 vCPUs (AMD EPYC).", "Our DFT code, r²SCAN DFPT Γ-point phonons with their ground state (8 atoms, 147 k-points): 2.8 min on 16 vCPUs (AMD EPYC).", "Together these used 2.4 vCPU-hours."]}}